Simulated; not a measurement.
{"formula": "C15H13NO", "space_group": "Cc", "property": "orbital make-up of the electronic states", "method": {"name": "r²SCAN+rVV10, with Löwdin's projections of the states", "program": "our DFT code", "known_error": "In our tests on 61 crystals, our DFT code and VASP agreed within 0.05 eV on a centre and 1 point on a share nine times in ten, but another choice of orbitals often changes a share by 10 to 60% of itself, and typically moves a centre by 0.1 eV, or by 0.3 for an early metal's d and 0.7 for a metal's p."}, "notes": ["Our DFT code projects the states on free atoms' orbitals, made orthogonal by Löwdin's method, and our own script averages over energy, so counts and shares are approximate.", "A shell's centre is the mean energy of the middle 80% of its filled states, over all its element's atoms, and its marks are the means around their 10% and 90% points. Its count includes its share of the bonds, so a formally empty shell has one too.", "Energies are from the valence-band top, and states are counted down to −12 eV. A shell may have gaps between its marks, so its centre is a mean and needn't be a level. Weight in a distant band can pull a mark far out, and the centre too.", "The shares of the highest filled and the lowest empty state are means over any states that are degenerate with them. Those within 0.3 eV can differ, since a flatter band nearby can outweigh that state.", "The rest of the states lies in shells that aren't named, such as most elements' outer s, or in no orbital, as between the atoms.", "The remaining notes are on the crystal's structure and ground state.", "In a crystal of molecules, the gap in r²SCAN+rVV10 was typically 35 to 45% narrower than by G₀W₀ in our tests."], "caution": "Some of these results are doubtful; see the notes after them.", "values": {"filled_shells": {"C 2p": {"electrons_per_atom": 2.8, "centre_eV": -4.98, "lower_mark_eV": -9.2, "upper_mark_eV": -1.3}, "H 1s": {"electrons_per_atom": 0.7, "centre_eV": -5.98, "lower_mark_eV": -9.7, "upper_mark_eV": -3.3}, "O 2p": {"electrons_per_atom": 4.7, "centre_eV": -3.65, "lower_mark_eV": -7.4, "upper_mark_eV": -1.2}, "N 2p": {"electrons_per_atom": 3.7, "centre_eV": -6.3, "lower_mark_eV": -10.6, "upper_mark_eV": -1.4}}, "shares_within_0.3_eV_of_the_valence_band_top_percent": {"C 2p": 87, "N 2p": 8, "O 2p": 4, "H 1s": 1, "the rest": 1}, "shares_within_0.3_eV_of_the_conduction_band_bottom_percent": {"C 2p": 89, "O 2p": 3, "H 1s": 2, "the rest": 5}, "shares_of_the_highest_filled_state_percent": {"C 2p": 88, "N 2p": 7, "O 2p": 3, "the rest": 1}, "shares_of_the_lowest_empty_state_percent": {"C 2p": 89, "O 2p": 3, "H 1s": 3, "the rest": 5}}, "structure": {"cell": {"a": 16.596, "b": 4.801, "c": 15.175, "beta": 117.58}, "sites": [["C", "4a", 0, 0.0179, 0], ["C", "4a", 0.0157, 0.312, 0.6189], ["C", "4a", 0.0253, 0.1712, 0.9396], ["C", "4a", 0.0458, 0.4793, 0.1907], ["C", "4a", 0.0583, 0.1884, 0.5633], ["C", "4a", 0.1084, 0.1134, 0.9411], ["C", "4a", 0.1408, 0.2479, 0.5644], ["C", "4a", 0.165, 0.0961, 0.5022], ["C", "4a", 0.2483, 0.0599, 0.8165], ["C", "4a", 0.2981, 0.087, 0.269], ["C", "4a", 0.3744, 0.2303, 0.1285], ["C", "4a", 0.4047, 0.0191, 0.2004], ["C", "4a", 0.4144, 0.4679, 0.5109], ["C", "4a", 0.4304, 0.3133, 0.0884], ["C", "4a", 0.49, 0.1046, 0.7313], ["H", "4a", 0.1117, 0.3835, 0.214], ["H", "4a", 0.1286, 0.2339, 0.8941], ["H", "4a", 0.1847, 0.4104, 0.6122], ["H", "4a", 0.1808, 0.0306, 0.2895], ["H", "4a", 0.2289, 0.1405, 0.5018], ["H", "4a", 0.2851, -0.0227, 0.3967], ["H", "4a", 0.2427, 0.2832, 0.8028], ["H", "4a", 0.308, 0.3225, 0.1047], ["H", "4a", 0.3504, 0.2853, 0.7562], ["H", "4a", 0.354, 0.4901, 0.9403], ["H", "4a", 0.4044, 0.2617, 0.5352], ["H", "4a", 0.4823, 0.1645, 0.3923], ["H", "4a", 0.5118, 0.2664, 0.7876], ["O", "4a", 0.2938, 0.3425, 0.2583], ["N", "4a", 0.3501, 0.0772, 0.743]], "relaxed_in": "r²SCAN+rVV10", "starting_structure": "a measured one from the Crystallography Open Database"}, "ground_state": {"method": "r²SCAN+rVV10", "program": "our DFT code", "energy_above_hull_meV_per_atom": 137, "magnetic_order": "none"}, "notes_on_the_results": {"notes": ["What a shell has below the lowest energy that is counted, as in the 2s bands of N, O and F, is left out, so its count can be short. That limit may run through a band here, so the marks and centres of N 2p may depend on it.", "The remaining notes are on the crystal's structure and ground state.", "Its volume ends 8% smaller than in the measured structure from which it began. The calculation leaves out thermal and zero-point expansion."]}, "run_times": {"this_property": ["Our DFT code, r²SCAN+rVV10 single point with density of states (60 atoms, 6×6×6 k-mesh, 12×12×12 k-mesh for the density of states): 14 min on 16 vCPUs (Intel Xeon)."]}}